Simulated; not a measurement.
{"formula": "Zr2TiAg", "space_group": "P4/mmm", "property": "Bader charges", "method": {"name": "r²SCAN, with Bader's analysis of the density", "program": "our DFT code", "known_error": "In our tests on over 100 crystals, our DFT code's and VASP's mean charges of an element differed by 0.01 e in the median, and by about 0.3 e at most, in perchlorates, where our DFT code's match a calculation with all the electrons."}, "notes": ["A Bader charge is not an oxidation state: in a salt it's usually smaller, and in an alloy it also counts how the atoms share the space.", "Our own script averages the atoms' charges, and gives any maximum of the density on a bond between two like atoms of a non-metal or metalloid to those atoms.", "Electrons between the atoms, as in an electride, count as an atom's unless the density has a maximum there."], "values": {"mean_charges_e": {"Zr": 0.3, "Ti": 0.42, "Ag": -1.02}, "mean_basin_volumes_Å3": {"Zr": 20.7, "Ti": 15.8, "Ag": 23.2}}, "structure": {"cell": {"a": 3.105, "c": 8.33}, "sites": [["Zr", "2g", 0, 0, 0.2456], ["Ti", "1c", 0.5, 0.5, 0], ["Ag", "1d", 0.5, 0.5, 0.5]], "relaxed_in": "r²SCAN", "starting_structure": "a calculated one from the Alexandria database"}, "ground_state": {"method": "r²SCAN", "program": "our DFT code", "energy_above_hull_meV_per_atom": 24, "magnetic_order": "none"}, "run_times": {"this_property": ["Our DFT code, r²SCAN single point with Bader charges (4 atoms, 2,560 k-points): 18 s on 4 vCPUs (AMD EPYC)."]}}